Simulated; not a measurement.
{"formula": "BaSe", "space_group": "Fm-3m", "property": "band gap under pressure", "method": {"name": "r²SCAN+rVV10, from cells of slightly less and more volume with the shape and atoms relaxed, at 0 K", "program": "dft", "known_error": "In our tests of r²SCAN on nine mostly stiff crystals without moments, the gap's dE/d ln V was on average 1.0 eV from the measured one and its dE/dP 7 meV per GPa, though a soft crystal's error per GPa can be many times that."}, "notes": ["The remaining notes are on the crystal's structure and ground state.", "The gap in r²SCAN+rVV10 is typically 20 to 30% too narrow, by our tests."], "values": {"gap_slope_with_pressure_meV_per_GPa": -38.3, "gap_slope_with_log_volume_eV": 1.56, "least_direct_gap_slope_with_log_volume_eV": 2.01, "hydrostatic_bulk_modulus_GPa": 40.7}, "measured": ["The measured bulk modulus is 43.4 ± 2.6 GPa (quoted by Bouhemadou et al., 2006).", "Crystals usually soften as they warm, so a modulus that is measured at room temperature tends to lie below the true one at 0 K.", "Measured: bulk modulus 43 GPa (high-pressure x-ray diffraction)."], "structure": {"cell": {"a": 6.608}, "sites": [["Ba", "4a", 0, 0, 0], ["Se", "4b", 0.5, 0.5, 0.5]], "relaxed_in": "r²SCAN+rVV10", "starting_structure": "a measured one from the Crystallography Open Database"}, "ground_state": {"method": "r²SCAN+rVV10", "program": "dft", "energy_above_hull_meV_per_atom": 0, "band_gap_eV": 2.31, "magnetic_order": "none"}, "notes_on_the_results": {"notes": ["With 2% less and more volume (steps of 0.02 in ln V), and the shape and atoms relaxed, the pressure changes by +0.85 and −0.78 GPa, which is a bulk modulus of 40.7 GPa.", "The r²SCAN+rVV10 gap changes by −32 meV when squeezed and by +30 meV when stretched, so dE/d ln V is 1.56 eV and dE/dP is −38.3 meV per GPa.", "The least direct gap changes by −42 meV when squeezed and by +39 meV when stretched, so its dE/d ln V is 2.01 eV and its dE/dP is −49.5 meV per GPa."]}, "run_times": {"this_property": ["r²SCAN+rVV10 relaxation in a fixed cell, 3 runs (2 atoms, 8×8×8 k-mesh, 1 step): 3 to 13 s each on 4 vCPUs, summing to 19 s.", "r²SCAN+rVV10 single point with band energies, 3 runs (2 atoms, 5×5×5 k-mesh): from 2 s (bands at 32 k-points) to 2 s (bands at 20 k-points) on 4 vCPUs (AMD EPYC), summing to 6 s.", "Together these used 1.7 vCPU-minutes."]}}